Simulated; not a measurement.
{"formula": "Sr2Pd6AlAs", "space_group": "R-3m", "property": "Bader charges", "method": {"name": "r²SCAN, with Bader's analysis of the density", "program": "our DFT code", "known_error": "In our tests on over 100 crystals, our DFT code's and VASP's mean charges of an element differed by 0.01 e in the median, and by about 0.3 e at most, in perchlorates, where our DFT code's match a calculation with all the electrons."}, "notes": ["A Bader charge is not an oxidation state: in a salt it's usually smaller, and in an alloy it also counts how the atoms share the space.", "Our own script averages the atoms' charges, and gives any maximum of the density on a bond between two like atoms of a non-metal or metalloid to those atoms.", "Electrons between the atoms, as in an electride, count as an atom's unless the density has a maximum there."], "caution": "The crystal's structure or ground state is in some doubt; see the notes after the results.", "structure": {"cell": {"a": 6.633, "c": 16.619}, "sites": [["Sr", "6c", 0, 0, 0.2824], ["Pd", "18h", 0.1365, 0.8635, 0.1141], ["Al", "3a", 0, 0, 0], ["As", "3b", 0, 0, 0.5]], "relaxed_in": "r²SCAN", "starting_structure": "a calculated one from the Alexandria database"}, "values": {"mean_charges_e": {"Sr": 1.46, "Pd": -0.76, "Al": 1.88, "As": -0.22}, "mean_basin_volumes_Å3": {"Sr": 20.4, "Pd": 24.1, "Al": 7.2, "As": 18.3}}, "ground_state": {"method": "r²SCAN", "program": "our DFT code", "energy_above_hull_meV_per_atom": 103, "magnetic_order": "none"}, "notes_on_the_results": {"notes": ["The remaining notes are on the crystal's structure and ground state.", "The ground state's bands, in r²SCAN, touch or overlap only slightly, and that functional can close a real gap."]}, "run_times": {"this_property": ["Our DFT code, r²SCAN single point with Bader charges (10 atoms, 432 k-points): 25 s on 4 vCPUs (AMD EPYC)."]}}